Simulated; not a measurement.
{"formula": "Pd2Si", "space_group": "P-62m", "property": "relaxed structure and ground state", "method": {"name": "revPBE+D3", "program": "dft", "in_general": "The crystal is relaxed with density functional theory in a plane-wave PAW code, using revPBE+D3, with spin. That is revPBE, a GGA functional, with the D3(BJ) correction for dispersion forces. DFT starts from a learned potential's guess (PET-MAD or PET-OMat) where that lies near the starting structure, and from the starting structure too where the guess goes far. A few collinear magnetic orders are tried wherever a moment survives, and the relaxation keeps the starting symmetry unless such an order lowers it. All this is at 0 K, for perfectly ordered crystals, without zero-point energy, spin–orbit coupling or a Hubbard U."}, "structure": {"cell": {"a": 6.45, "c": 3.396}, "sites": [["Pd", "3f", 0.3944, 0, 0], ["Pd", "3g", 0.7347, 0, 0.5], ["Si", "1a", 0, 0, 0], ["Si", "2d", "1/3", "2/3", 0.5]], "relaxed_in": "revPBE+D3", "starting_structure": "a measured one from the Crystallography Open Database", "before_relaxation": {"space_group": "P-62m", "cell": {"a": 6.496, "c": 3.433}, "sites": [["Pd", "3f", 0.3938, 0, 0], ["Pd", "3g", 0.7364, 0, 0.5], ["Si", "1a", 0, 0, 0], ["Si", "2d", "1/3", "2/3", 0.5]]}}, "values": {"volume_Å3_per_atom": 13.6, "density_g_per_cm3": 9.81, "formation_energy_eV_per_atom": -0.796, "band_gap_eV": 0.0, "magnetic_order": "none"}, "measured": ["Measured at an unlisted temperature: a = 6.496 Å and c = 3.433 Å (Acta Chemica Scandinavica 20, 2381, 1966; COD 9017376). The relaxed volume is 2.5% smaller. In the measured cell, the relaxed fractional coordinates put every atom within 0.02 Å of its measured place."], "notes_on_the_results": {"notes": ["Relaxed Pd₂Si: space group P-62m, 9 atoms in the primitive cell, 13.60 Å³ per atom, 9.81 g/cm³", "Neighbours: Pd1 has 5 Si (1 at 2.54 and 4 at 2.61 Å) and 6 Pd (2 at 2.78 and 4 at 2.82 Å). Pd2 has 4 Si (2 at 2.40 and 2 at 2.41 Å) and 8 Pd (2 at 2.78, 4 at 2.82 and 2 at 2.96 Å). Si1 has 9 Pd (6 at 2.41 and 3 at 2.54 Å) [tricapped trigonal prism]. Si2 has 9 Pd (3 at 2.40 and 6 at 2.61 Å). The shortest Si–Si distance is 3.40 Å.", "Formation energy: −0.796 eV per atom, from fcc Pd (space group Fm-3m) and Si (space group Fd-3m).", "Magnetism: no moments. No lower state came from starting with parallel spins.", "Band gap (revPBE+D3): none, so it is a metal. Its electrons could fill whole bands, but these overlap the next by at least 1.78 eV. The density of states at the Fermi level, averaged over about 0.1 eV, is 0.20 per eV per atom."]}, "run_times": {"this_calculation": ["revPBE+D3 single point, 5 runs (9 atoms): from 4 s (360 k-points, light settings) to 21 s (360 k-points, spin-polarised, light settings) on 4 vCPUs (AMD EPYC), summing to 53 s.", "revPBE+D3 relaxation (9 atoms, 396 k-points, 6 steps): 82 s on 4 vCPUs (Intel Xeon).", "revPBE+D3 relaxation (9 atoms, 960 k-points, 6 steps): 15 s on 16 vCPUs (AMD EPYC).", "revPBE+D3 single point with band energies (9 atoms, 432 k-points, bands at 158 k-points): 27 s on 4 vCPUs (Intel Xeon).", "s-dftd3, D3 dispersion energies at several volumes (9 atoms): 1 s on 4 vCPUs (AMD EPYC).", "Together these used 15 vCPU-minutes."]}}